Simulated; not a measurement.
{"formula": "Ga3Ge", "space_group": "P6_3/mmc", "property": "orbital make-up of the electronic states", "method": {"name": "r²SCAN, with Löwdin's projections of the states", "program": "our DFT code", "known_error": "In our tests on 61 crystals, our DFT code and VASP agreed within 0.05 eV on a centre and 1 point on a share nine times in ten, but another choice of orbitals often changes a share by 10 to 60% of itself, and typically moves a centre by 0.1 eV, or by 0.3 for an early metal's d and 0.7 for a metal's p."}, "notes": ["Our DFT code projects the states on free atoms' orbitals, made orthogonal by Löwdin's method, and our own script averages over energy, so counts and shares are approximate.", "A shell's centre is the mean energy of the middle 80% of its filled states, over all its element's atoms, and its marks are the means around their 10% and 90% points. Its count includes its share of the bonds, so a formally empty shell has one too.", "Energies are from the Fermi level, and states are counted down to −17 eV. A shell may have gaps between its marks, so its centre is a mean and needn't be a level. Weight in a distant band can pull a mark far out, and the centre too.", "Densities of states are of both spins, and are converged to about 5%, except beside narrow peaks and in dips. Those at the Fermi level are averaged over about 0.1 eV, so beside a steep edge they take in its tail.", "The rest of the states lies in shells that aren't named, such as most elements' outer s, or in no orbital, as between the atoms."], "caution": "The crystal's structure or ground state is in some doubt; see the notes after the results.", "values": {"filled_shells": {"Ga 4s": {"electrons_per_atom": 1.3, "centre_eV": -5.06, "lower_mark_eV": -10.0, "upper_mark_eV": -1.0}, "Ga 4p": {"electrons_per_atom": 1.7, "centre_eV": -4.75, "lower_mark_eV": -10.4, "upper_mark_eV": -0.8}, "Ge 4s": {"electrons_per_atom": 1.5, "centre_eV": -7.37, "lower_mark_eV": -11.2, "upper_mark_eV": -2.1}, "Ge 4p": {"electrons_per_atom": 2.4, "centre_eV": -3.74, "lower_mark_eV": -8.5, "upper_mark_eV": -0.5}}, "states_at_the_fermi_level_per_eV_per_atom": 0.4, "mean_states_per_eV_per_atom_in_ranges_from_the_fermi_level": {"−1.5 to 0 eV": 0.39, "−0.3 to 0 eV": 0.39, "0 to 0.3 eV": 0.42, "0 to 1.5 eV": 0.4}, "shares_at_the_fermi_level_percent": {"Ga 4p": 42, "Ge 4p": 29, "Ga 4s": 23, "Ge 4s": 3, "the rest": 3}, "states_at_the_fermi_level_per_eV_per_atom_of_its_element": {"Ga 4s": 0.12, "Ga 4p": 0.22, "Ge 4s": 0.056, "Ge 4p": 0.47}}, "structure": {"cell": {"a": 5.846, "c": 4.908}, "sites": [["Ga", "6h", 0.8332, 0.6664, 0.25], ["Ge", "2c", "1/3", "2/3", 0.25]], "relaxed_in": "r²SCAN", "starting_structure": "a calculated one from the Alexandria database"}, "ground_state": {"method": "r²SCAN", "program": "our DFT code", "energy_above_hull_meV_per_atom": 261, "magnetic_order": "none"}, "notes_on_the_results": {"notes": ["Within 1.5 eV of the Fermi level the density of states, per eV and atom and averaged over about 0.1 eV, is highest (0.43) at +0.10 eV. Within 1.5 eV of the Fermi level it is lowest (0.35) at +1.25 eV.", "The remaining notes are on the crystal's structure and ground state.", "Another structure of this formula, one from the Materials Project in space group Pm-3m, lies 13 meV per atom below the crystal."]}, "run_times": {"this_property": ["Our DFT code, r²SCAN single point with density of states (8 atoms, 7×7×7 k-mesh, 2,366-point k-mesh for the density of states): 49 s on 4 vCPUs (Intel Xeon)."]}}